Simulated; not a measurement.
{"formula": "LiAc2USe6", "space_group": "R3", "property": "magnetic ground state among collinear orders", "method": {"name": "r²SCAN+rVV10", "program": "dft", "known_error": "On compounds of Ce, Yb and the actinides in our tests, it told rightly whether a magnet has a net moment or is an antiferromagnet in 29 of 41, and gave moments to 30 of 43 that have no magnetic order."}, "notes": ["The moments are spins alone, and a site's is that within a sphere whose radius is about 0.4 of its atom's shortest bond.", "A label such as Se1 counts that element's sites, in the structure's order.", "The values with spin–orbit coupling rest on a further run, with no atom moved and the spins started along c. All the others leave it out. A small change in an actinide's spin doesn't show that the coupling matters little.", "A partly filled 5f shell has several states in r²SCAN, and a calculation can end in one that is up to 0.1 eV per atom above the lowest, with another gap and another ranking of the magnetic orders.", "The moments on uranium are the spins alone, without the orbital moment, which opposes the spin and is usually as large or larger. The real moments on uranium, and their order, may be quite different, or they may vanish.", "r²SCAN puts the filled 5f levels of uranium too high and the empty ones too low, so the real gap may be much wider than r²SCAN's.", "With spin–orbit coupling a gap in r²SCAN+rVV10 is usually too narrow, so it needn't be nearer the real one than the gap without."], "caution": "Some of these results are doubtful; see the notes after them.", "values": {"magnetic_order": "antiferromagnetic", "kind_of_order_is_decided_in_this_method": true, "net_moment_μB_per_formula_unit": 0.0, "site_moments_μB": {"U": [1.31, -1.31], "Se1": [0.04, -0.04], "Se2": [0.05, -0.05]}, "with_spin_orbit": {"sizes_of_spin_moments_μB": {"U": 1.18}}, "without_it_on_the_same_k_points": {"sizes_of_spin_moments_μB": {"U": 1.31}}, "list_of_orders": [{"order": "the ground state's order (spins opposed in all of the U–U pairs at 7.23 Å)", "energy_meV_per_magnetic_atom": -7.0}, {"order": "spins opposed in 2/3 of the U–U pairs at 7.23 Å", "energy_meV_per_magnetic_atom": -5.8}, {"order": "spins opposed in 1/3 of the U–U pairs at 7.23 Å", "energy_meV_per_magnetic_atom": -3.4}, {"order": "parallel spins", "energy_meV_per_magnetic_atom": 0}]}, "structure": {"cell": {"a": 7.472, "c": 17.414}, "sites": [["Li", "3a", 0, 0, 0], ["Ac", "3a", 0, 0, 0.226], ["Ac", "3a", 0, 0, 0.7395], ["U", "3a", 0, 0, 0.5046], ["Se", "9b", 0.0095, 0.4137, 0.756], ["Se", "9b", 0.0094, 0.6005, 0.2618]], "relaxed_in": "r²SCAN+rVV10", "starting_structure": "a calculated one from the Alexandria database"}, "ground_state": {"method": "r²SCAN+rVV10", "program": "dft", "energy_above_hull_meV_per_atom": 94}, "notes_on_the_results": {"notes": ["By their coarse meshes of k-points, the list's energies can be several meV off.", "Spins are opposed in all of the U–U pairs at 7.23 Å and in none at 7.47 Å. The spins form alternating (001) layers, 5.8 Å apart. With its spins parallel, the net moment is 1.00 μB per formula unit, which counts the spin outside the spheres too.", "This is the lowest state found from five collinear starts. The list's distances and energies, per U, are from rougher runs with fewer k-points, on the structure relaxed from parallel spins. With the full k-points, and relaxed only where that promised a gain, this state lies 7.0 meV per U below parallel spins. Relaxing this order promised next to no gain, so its structure is the one to which the parallel start relaxed. The list leaves out the state without moments, which lies at +654.", "The ground state's band edges weren't searched for again with spin–orbit coupling, so its gap with that may be too wide."]}}